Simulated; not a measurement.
{"material": "amorphous La₃₆Si₃₄Al₃₀ oxynitride with 15% N", "nominal_atomic_percent": {"Al": 11.75, "La": 14.1, "N": 9.13, "O": 51.71, "Si": 13.32}, "how_its_cells_were_made": "The learned potential PET-MAD-S 1.6 cooled 6 melts of about 99 atoms (starting temperature 3800 to 4200 K) at 85 to 91 K/ps, with its pressure corrected to DFT's, to 45% of their starting temperature, and then to 300 K in a few ps. VASP, in r²SCAN+rVV10 without spin, then relaxed each glass's atoms and volume at 0 K. Springs kept the hot anions from pairing. So fast a quench leaves more disorder than a real glass has, and the composition may really crystallise or unmix.", "cell": "Number 5 of 6. One cell's values scatter about the glass's.", "atoms_in_the_cell": {"Al": 12, "La": 13, "N": 9, "O": 50, "Si": 13}, "structure": {"method": "A learned potential's quench, last relaxed in r²SCAN+rVV10 by our DFT code.", "cubic_cell_side_angstrom": 10.929, "positions_angstrom": {"Al": [[2.29, 9.49, 1.3], [4.67, 10.51, 2.08], [0.39, 0.47, 10.19], [6.55, 0.47, 9.21], [9.97, 10.59, 7.76], [5.29, 2.35, 7.75], [0.13, 8.95, 5.6], [2.04, 0.18, 7.33], [4.51, 4.28, 2.03], [1.72, 4.02, 1.64], [10.45, 8.04, 1.78], [4.88, 8.82, 10.17]], "La": [[0.92, 0.35, 3.54], [3.39, 1.54, 10.73], [6.7, 5.27, 6.23], [5.86, 9.51, 6.75], [5.74, 5.3, 10.16], [8.18, 8.44, 10.37], [0.96, 8.29, 9.48], [10.9, 3.3, 6.58], [8.17, 8.96, 3.77], [9.83, 5.01, 10.18], [8.11, 1.49, 5.28], [7.7, 5.22, 2.39], [2.68, 5.75, 4.81]], "N": [[6.05, 3.79, 1.19], [3.4, 9.98, 6.86], [6.53, 2.46, 3.59], [4.64, 4.56, 3.85], [9.81, 7.57, 5.78], [4.47, 7.96, 5.28], [6.99, 1.36, 7.66], [8.6, 3.82, 7.09], [10.27, 1.51, 0.43]], "O": [[0.84, 2.71, 2.35], [0.68, 4.16, 8.55], [0.74, 9.23, 2.19], [2.53, 7.29, 6.95], [1.96, 5.63, 2.4], [4.18, 9.8, 0.51], [8.57, 5.38, 4.62], [9.67, 7.23, 8.58], [7.11, 10.43, 5.12], [2.38, 7.78, 0.69], [5.17, 1.51, 9.45], [9.72, 1.73, 3.31], [4.76, 6.0, 7.88], [7.9, 0.21, 10.28], [6.0, 7.61, 10.67], [1.65, 1.23, 5.84], [9.86, 1.19, 7.0], [6.48, 7.09, 3.64], [8.44, 2.73, 9.71], [2.4, 3.74, 5.92], [7.87, 1.84, 1.32], [10.19, 10.09, 4.6], [3.31, 3.6, 9.51], [2.97, 10.65, 2.49], [1.73, 8.61, 4.95], [5.36, 1.08, 1.52], [0.29, 5.31, 5.01], [5.6, 3.13, 6.02], [1.65, 10.41, 10.87], [3.69, 1.78, 7.23], [3.87, 1.97, 4.52], [9.6, 3.98, 1.56], [7.95, 5.88, 0.06], [1.22, 4.47, 0.03], [0.56, 9.8, 7.14], [3.24, 3.19, 1.53], [5.99, 9.75, 9.13], [9.99, 6.97, 3.16], [2.34, 6.03, 9.15], [5.55, 9.37, 3.04], [10.56, 7.31, 0.17], [10.27, 10.18, 9.47], [4.09, 5.69, 0.96], [3.64, 8.15, 9.13], [6.32, 3.75, 8.42], [8.86, 8.85, 1.59], [8.69, 9.41, 7.46], [3.76, 7.41, 2.87], [1.43, 0.99, 8.82], [7.37, 7.31, 7.14]], "Si": [[5.16, 3.04, 4.42], [1.97, 4.45, 9.49], [6.41, 2.28, 1.91], [8.64, 1.52, 10.87], [5.09, 7.94, 3.71], [10.18, 2.49, 1.94], [9.95, 6.25, 4.67], [3.46, 6.82, 8.23], [3.04, 8.64, 5.96], [2.98, 2.23, 5.85], [8.92, 7.79, 7.23], [7.75, 2.86, 8.16], [3.01, 6.66, 1.64]]}}, "density": {"method": "The volume that VASP's r²SCAN+rVV10 gave after the learned potential's quench.", "known_error": "It was 4% from the measured density (root mean square) in 45 oxide glasses and dense films.", "g_per_cm3": 4.35}, "thermal_conductivity": {"method": "Calculated by the harmonic theory of Allen and Feldman, in r²SCAN+rVV10 without spin, by our plane-wave PAW DFT code. That relaxed the cell's atoms again at its volume, to 0.003 eV/Å, and found its force constants by perturbation theory, at 500 eV and Γ. They were interpolated to 4×4×4 wavevectors, with the long-ranged forces of the Born charges. A mode's diffusivity sums its couplings to the others by the heat flux, and we gave that sum's delta function a Gaussian's standard deviation of 1.3 meV, which is four spacings of the lower half of the modes. The modes have Bose–Einstein statistics, and the structure is frozen at every temperature. Anharmonicity, the long free paths of sound waves, any electrons' heat and a film's interfaces are left out.", "known_error": "It usually reads low, and it failed its check on films. For about 55 bulk oxide glasses at room temperature, it gave a median 0.8 of the measured value, and 0.65 to 1.1 for eight in ten. About a quarter of those were measured as diffusivities, which we multiplied by our own heat capacities. For 19 oxide and nitride films the median was 0.8 too, but that range was 0.5 to 1.6, and it predicted the changes between one laboratory's films no better than assuming none. In–Zn and In–Ga–Zn oxides read 0.45 to 0.75, and no oxide of Hf or Zr could be checked. Other temperatures are nearly unchecked, and the cold values can be much lower still, as Si₃N₄'s was at 100 K.", "at_300_k_w_per_m_k": 0.768, "along_x_y_and_z_at_300_k_w_per_m_k": [0.805, 0.696, 0.803], "by_temperature_w_per_m_k": {"100 K": 0.387, "150 K": 0.533, "200 K": 0.638, "250 K": 0.713, "300 K": 0.768, "400 K": 0.84, "500 K": 0.882, "600 K": 0.909}}, "dielectric_response": {"method": "Perturbation theory in r²SCAN+rVV10 by our DFT code, on a shifted 2×2×2 mesh, with the ions' part from the harmonic modes at Γ. One soft mode can dominate that part in a cell.", "known_error": "These weren't themselves checked against measurements. In 356 oxide cells both constants were a median 2% above those of a method in VASP, whose static constant erred by about 25% against measured oxides. That one was 1.6 to 1.8 times too high for five of nine films with much La or Zr, and only 0.4 to 0.6 of the four highest measured constants, those of Nb₂O₅, SrTa₂O₆, LaLuO₃ and a bismuth borate.", "electronic_dielectric_constant": 3.46, "static_dielectric_constant": 14.3, "mean_born_charges_e": {"Al": 2.72, "La": 4.03, "N": -2.38, "O": -2.09, "Si": 3.13}}, "run_times": ["r²SCAN+rVV10 relaxation, perturbation theory with a field and Allen–Feldman sums in our DFT code (97 atoms): 384 s on 16 vCPUs (AMD EPYC)."]}